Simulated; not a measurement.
{"formula": "Na2PdH4", "space_group": "I4/mmm", "property": "large polarons", "method": {"name": "r²SCAN, by Fröhlich's model and Feynman's solution of it, from the band masses, the Born charges and the vibrations at Γ", "program": "dft", "known_error": "In our tests on six simple semiconductors and halides, the electrons' coupling lay within 20% of the value that follows from measurements in five (listed by Devreese, arXiv:cond-mat/0004497) and was half of it in CuCl (whose measured phonon we took from memory), and holes, edges of d or f bands and compounds of Pb, Bi or Po weren't tested."}, "notes": ["Masses are in electron masses, at the polar phonons' energy from each band edge, and α is the Fröhlich coupling. The model leaves out short-range forces, which can trap a carrier whatever its α.", "Here k is in the reciprocal vectors of the cell that is given.", "The remaining notes are on the crystal's structure and ground state.", "The gap in r²SCAN is typically 20 to 30% too narrow, by our tests."], "caution": "Some of these results are doubtful; see the notes after them.", "values": {"electron_frohlich_coupling": 2.09, "electron_polaron_binding_meV": 75, "electron_polaron_mass_m_e": 0.66, "hole_frohlich_coupling": 5.73, "hole_polaron_binding_meV": null, "hole_polaron_mass_m_e": null, "mean_longitudinal_polar_phonon_meV": 35}, "structure": {"cell": {"a": 5.274, "c": 6.511}, "sites": [["Na", "4d", 0, 0.5, 0.25], ["Pd", "2a", 0, 0, 0], ["H", "8h", 0.22, 0.22, 0]], "relaxed_in": "r²SCAN", "starting_structure": "a calculated one from the Materials Project"}, "ground_state": {"method": "r²SCAN", "program": "dft", "energy_above_hull_meV_per_atom": 0, "magnetic_order": "none"}, "notes_on_the_results": {"notes": ["ε∞ is 3.32 and ε₀ is 6.57, and 1/ε∞ − 1/ε₀, as a mean over directions, is 0.149. The longitudinal polar modes that screen most lie between 25 and 205 meV. One mean stands for them only roughly.", "Electrons, at the zone-boundary point k = (0.5, 0.5, 0.5): the conductivity mass is 0.44, and α uses ⟨√m⟩² = 0.45. Summed over the polar modes, α is 2.09, and with a mean phonon of 35 meV the length √(ħ/2mω) is 15.6 Å. The polaron is bound by 75.3 meV, and its mass is 0.66. Another valley at the zone-boundary point k = (0, 0, 1), 0.12 eV further from the gap, is left out.", "Holes, at the zone-boundary point k = (0, 0, 1): the conductivity mass is 2.1, and α uses ⟨√m⟩² = 3.4. Summed over the polar modes, α is 5.73, and with a mean phonon of 36 meV the length √(ħ/2mω) is 5.6 Å. The polaron is bound by 228 meV, and its mass is 170. With the band's anisotropy, the coupling is taken to add to the polaron's mass as α = 9.45 would in a round band. By direction and band, the masses run from about 0.72 to 10 or more, so one mass stands for them only roughly. The polaron's binding and mass count as no value, since so strongly coupled a carrier may well trap itself and hop, which a large polaron's model doesn't describe."]}, "run_times": {"this_property": ["r²SCAN DFPT Γ-point phonons, permittivity and Born charges with their ground state (7 atoms, 192 k-points, further k-points of its own for the field's response): 6 s on 16 vCPUs (AMD EPYC).", "r²SCAN single point with band energies, 4 runs (7 atoms, 5×5×5 k-mesh): from 3 s to 7 s (both of those: bands at 49 k-points) on 4 vCPUs, summing to 18 s.", "Together these used 2.8 vCPU-minutes."]}}